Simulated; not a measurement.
{"formula": "HgIn2S4", "space_group": "Fd-3m", "property": "relaxed structure and ground state", "method": {"name": "RPBE", "program": "dft", "in_general": "The crystal is relaxed with density functional theory in a plane-wave PAW code, using RPBE, a GGA functional, with spin. DFT starts from a learned potential's guess (PET-MAD or PET-OMat) where that lies near the starting structure, and from the starting structure too where the guess goes far. A few collinear magnetic orders are tried wherever a moment survives, and the relaxation keeps the starting symmetry unless such an order lowers it. All this is at 0 K, for perfectly ordered crystals, without zero-point energy, spin–orbit coupling, a Hubbard U or long-range dispersion forces."}, "structure": {"origin_choice": 2, "cell": {"a": 11.179}, "sites": [["Hg", "8a", 0.125, 0.125, 0.125], ["In", "16d", 0.5, 0.5, 0.5], ["S", "32e", 0.2608, 0.2608, 0.2608]], "relaxed_in": "RPBE", "starting_structure": "a measured one from the Crystallography Open Database", "before_relaxation": {"space_group": "Fd-3m", "origin_choice": 2, "cell": {"a": 10.812}, "sites": [["Hg", "8a", 0.125, 0.125, 0.125], ["In", "16d", 0.5, 0.5, 0.5], ["S", "32e", 0.263, 0.263, 0.263]]}}, "values": {"volume_Å3_per_atom": 24.94, "density_g_per_cm3": 5.31, "formation_energy_eV_per_atom": -0.372, "band_gap_eV": 0.27, "least_direct_gap_eV": 0.47, "magnetic_order": "none"}, "measured": ["Measured at an unlisted temperature: a = 10.812 Å (Hahn and Klingler, Zeitschrift für anorganische und allgemeine Chemie, 1950; COD 9012324). The relaxed volume is 10.5% larger. In the measured cell, the relaxed fractional coordinates put every atom within 0.05 Å of its measured place."], "notes_on_the_results": {"notes": ["Relaxed HgIn₂S₄: space group Fd-3m, 14 atoms in the primitive cell, 24.94 Å³ per atom, 5.31 g/cm³", "Neighbours: Hg has 4 S at 2.63 Å [HgS₄ tetrahedron]. In has 6 S at 2.68 Å [InS₆ octahedron, angles 85 to 95°]. S has 1 Hg at 2.63 Å and 3 In at 2.68 Å. The shortest In–In distance is 3.95 Å.", "Formation energy: −0.372 eV per atom, from fcc Hg (space group Fm-3m, not its usual form), tetragonal In (space group I4/mmm) and orthorhombic S₈ (space group Fddd).", "Magnetism: no moments survive from a start with parallel spins.", "Band gap (RPBE): 0.27 eV, indirect, from a point near k = (0.57, 0.57, 0) to Γ. The least direct gap is 0.47 eV, at Γ. Here k is in the reciprocal axes of the conventional cell."]}, "run_times": {"this_calculation": ["RPBE single point, 5 runs (14 atoms): from 7 s (4×4×4 k-mesh, light settings) to 11 s (4×4×4 k-mesh, spin-polarised, light settings) on 4 vCPUs (Intel Xeon), summing to 45 s.", "RPBE relaxation (14 atoms, 4×4×4 k-mesh, 5 steps): 12 s on 4 vCPUs (Intel Xeon).", "RPBE single point with band energies, 2 runs (14 atoms, 4×4×4 k-mesh): 11 s (bands at 9 k-points) and 16 s (bands at 33 k-points) on 4 vCPUs (Intel Xeon).", "Together these used 5.6 vCPU-minutes."]}}